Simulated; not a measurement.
{"formula": "FeGaSbO6", "space_group": "C2/c", "property": "Mössbauer parameters", "of": {"nucleus": "121Sb"}, "method": {"name": "r²SCAN", "program": "dft", "known_error": "In our tests its isomer shifts missed 16 measured ones by 0.5 mm/s on average, and its quadrupole couplings missed 83 measured ones of various elements, three of them Sb's, by 10% in the median."}, "notes": ["The parameters are for atoms at rest. Velocities are for the γ ray of 37.13 keV. They are calculated without the U, on the structure and in the magnetic order that r²SCAN+U gave. The coupling is eQVzz, for the ground level's tabulated quadrupole moment Q of −543 mb (Stone, IAEA, INDC(NDS)-0833, 2021).", "The hyperfine field rests on the calculated magnetic order, leaves out its orbital and dipolar parts, and isn't given as a value. At Sb in Pd₂MnSb it was 15% too large (Phys. Rev. C 13, OSTI 7362589).", "The isomer shift is against InSb, from the density at the nucleus by a straight line that is fitted to the measured shifts of 16 sites. In our tests that line put InSb itself at +0.47 mm/s, and not at zero. How well it ranks similar crystals hasn't been tested.", "Spin–orbit coupling is left out, which can move the gradients at and beside Sb. In our tests it moved some heavy elements' by next to nothing, and Bi's in Bi₂Se₃ by over half.", "The gradients are those of the magnetic state, whose order, uneven filling of the orbitals or slight distortion can give a site a gradient or an asymmetry that the structure's symmetry forbids.", "The remaining notes are on the crystal's structure and ground state.", "In our tests on oxides, the gap in r²SCAN with a U missed measured ones by 0.5 eV on average, and was about as often too wide as too narrow.", "r²SCAN+U can choose the wrong magnetic order, or give one to a crystal that really has none."], "values": {"sites": {"Sb": {"isomer_shift_mm_per_s": 7.78, "quadrupole_coupling_mm_per_s": 3.31, "Vzz_1e21_V_per_m2": -7.55, "asymmetry": 0.72, "Vzz_axis": "at 16° to its shortest bond (to O)", "contact_hyperfine_field_T": null}}}, "structure": {"cell": {"a": 5.164, "b": 8.762, "c": 8.552, "beta": 94.08}, "sites": [["Fe", "4a", 0, 0, 0], ["Ga", "4e", 0, 0.3281, 0.25], ["Sb", "4e", 0, 0.672, 0.25], ["O", "8f", 0.1356, 0.4998, 0.1171], ["O", "8f", 0.1625, 0.1663, 0.1312], ["O", "8f", 0.1655, 0.1657, 0.6324]], "relaxed_in": "r²SCAN+U (U = 2.5 eV on Fe)", "starting_structure": "a calculated one from the Alexandria database"}, "ground_state": {"method": "r²SCAN+U", "program": "dft", "energy_above_hull_meV_per_atom": 178, "magnetic_order": "ferrimagnetic"}, "notes_on_the_results": {"notes": ["At Sb the calculation gives a contact hyperfine field of −11.2 T, counted as positive along the crystal's net spin moment.", "By Löwdin's projections, Sb's valence shell holds 0.98 s and 1.74 p electrons, of which the p orbital along the axis of Vzz holds 0.58 electrons, and the two across it 0.58 each on average. These counts move charge from anions to cations, so they compare only between sites with like neighbours, and to about 0.03 electron. In our tests an imbalance of under 0.2 electron followed the gradient poorly. In a few test crystals an s electron was worth about −19 mm/s of shift, and a p electron +1.", "The remaining notes are on the crystal's structure and ground state.", "The crystal's relaxation began in space group P-31c with 18 atoms in the primitive cell, and didn't keep that symmetry."]}, "run_times": {"this_property": ["r²SCAN single point, 2 runs (36 atoms, spin-polarised): 15 s (24 k-points) and 37 s (108 k-points) on 16 vCPUs (AMD EPYC).", "r²SCAN single point with electric field gradients (36 atoms, 108 k-points, spin-polarised): 96 s on 16 vCPUs (AMD EPYC).", "r²SCAN single point (36 atoms, 108 k-points, spin-polarised): 1.9 min on 16 vCPUs (AMD EPYC).", "Together these used 70 vCPU-minutes."]}}